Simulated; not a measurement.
{"formula": "Hf5CoRu4", "space_group": "P4/mmm", "property": "magnetic moments under pressure", "method": {"name": "r²SCAN, from cells of slightly less and more volume with the shape and atoms relaxed, at 0 K", "program": "dft", "known_error": "In our tests of r²SCAN on three strongly magnetic metals, the net moment's fall with pressure was within 12% of the measured one in two of them, but three times too small in YFe₂, and in 29 crystals whose d ln m/d ln V was 1 or more, another meta-GGA found no magnetic order in half, and typically differed by a factor of two in the rest."}, "notes": ["The values leave out spin–orbit coupling.", "The remaining notes are on the crystal's structure and ground state.", "r²SCAN puts the magnetic metals Cr, Fe and Co too low in energy beside many of their compounds, so one that has been made can seem unstable, most of all where that element is among its competing phases.", "r²SCAN can give a metal moments that are too large, or that the real one lacks, and can choose the wrong order."], "values": {"log_moment_slope_with_log_volume": 1.87, "hydrostatic_bulk_modulus_GPa": 195}, "structure": {"cell": {"a": 3.213, "c": 16.167}, "sites": [["Hf", "1a", 0, 0, 0], ["Hf", "2g", 0, 0, 0.2011], ["Hf", "2g", 0, 0, 0.4023], ["Co", "1d", 0.5, 0.5, 0.5], ["Ru", "2h", 0.5, 0.5, 0.1003], ["Ru", "2h", 0.5, 0.5, 0.3008]], "relaxed_in": "r²SCAN", "starting_structure": "a calculated one from the Alexandria database"}, "ground_state": {"method": "r²SCAN", "program": "dft", "energy_above_hull_meV_per_atom": 12, "magnetic_order": "ferromagnetic"}, "notes_on_the_results": {"notes": ["With 2% less and more volume (steps of 0.02 in ln V), and the shape and atoms relaxed, in the same magnetic order, the pressure changes by +4.05 and −3.76 GPa, which is a bulk modulus of 195 GPa. Each 1% of volume changes a by 0.32% and c by 0.36%.", "The integral of the spin density's size, which is 0.22 μB per atom, changes by −3.77% when squeezed and by +3.71% when stretched, so d ln m/d ln V is 1.87. The net moment changes by −0.018 and +0.010 μB per formula unit."]}, "run_times": {"this_property": ["r²SCAN relaxation in a fixed cell, 5 runs (10 atoms, 512 k-points, spin-polarised): from 29 s to 50 s (both of those: 3 steps) on 16 vCPUs, summing to 3.3 min."]}}